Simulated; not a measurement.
{"material": "amorphous SiO₂/largely crystalline HfO₂ with an oxide layer of Eu", "family": "dipole layers between amorphous silica and largely crystalline hafnia", "design": {"dopant": "Eu", "codopant": null, "share": 50}, "added_cations_1e14_per_cm2": {"Eu": 7.26}, "method": "Learned potentials made this structure. NEP89 quenched the two films, and PET-MAD relaxed them, and then, with every mass set to 25 u, melted the middle of the stack at 5000 K, held it at 3200 K for 4.5 ps, cooled it to 1400 K in 9 ps and then to 100 K, and relaxed it. r²SCAN in VASP at 420 eV (PAW, Γ point, dipole correction) then relaxed it for up to 12 steps, towards 0.12 eV/Å. Atoms tagged 0 stayed where the potentials put them, and those tagged 2 moved as one body. A threshold shift is the vacuum step of a blank, which is the same stack with a layer of HfO₂, less this stack's. The learned potential is poor for open 4f shells, so it melted Y in place of Eu, and only the DFT relaxation tells the two apart. There Eu is trivalent, with its 4f electrons held in the core, so their levels are left out of the gap. Our DFT code has no PAW file of Eu, Gd or Yb with 4f in the core, so VASP calculated these cells. The undoped ones are our DFT code's.", "check_against_measurements": "This method missed its check: for six elements, differences between mean shifts were 0.32 V off, where 0.25 was allowed and predicting no change gives 0.44. That supports a large change's direction, and not its size. The other quantities are unchecked. No measured shift was compared for Eu.", "limits": "There is no silicon channel, gate metal or fixed charge, and the layer was put at the interface by hand. The potentials have no explicit long-range electrostatics. PET-MAD's energies favour large dipoles more than r²SCAN's do, so it probably exaggerates differences between layers. The slab's free faces can set its gap. The melt's height is fixed by an assumed volume for each oxide, which the added thickness mostly repeats.", "note": "This is one small glass. Its step scatters from glass to glass by 0.6 to 1.2 V, depending on the layer, so only the mean of many is a prediction. A state's shares are of its weight inside VASP's PAW spheres, and another division would give other shares.", "zero_of_the_shifts": "The blank only adds HfO₂ to HfO₂, which should shift nothing, yet its vacuum step lies 0.26 ± 0.05 V from that of the stack with no layer, for an unknown cause. So the zero of these shifts is unsure by about that much, and those from the blank were mostly more negative than the measured ones.", "threshold_shift_of_all_cells_V": {"mean": -0.406, "standard_error": 0.071, "cells": 128, "mean_from_the_stack_with_no_layer": -0.141}, "r2SCAN": {"vacuum_step_hafnia_less_silica_eV": -0.642, "slab_gap_eV": 4.262, "highest_filled_state_shares": {"O": 0.91, "Si": 0.0, "Hf": 0.06, "Eu": 0.04}, "lowest_empty_state_shares": {"O": 0.3, "Si": 0.09, "Hf": 0.09, "Eu": 0.51}, "threshold_shift_V": -0.697, "largest_force_left_eV_per_angstrom": 1.048, "dopants": {"Eu": {"effective_coordination_number": 5.53, "oxygen_bond_angstrom": 2.294, "share_of_its_oxygens_on_Si": 0.56, "share_of_its_oxygens_on_Hf": 0.5}}, "Si_O_Si_bridges": 41, "oxygens_on_one_Si": 14, "O_O_bonds": 0}, "structure_from_the_learned_potentials": {"cell_angstrom": [10.5, 10.5, 30.0], "elements": "O Si O O O O Si O O O Si O O O Si O O Si O Si O Si O O O Si O Si Si O Si Si O O O O Si O O O O O Si O O O O O Si Si Si Si O O O O O O O O Si O O Si Si Si O O Si O Si O Hf O O O Hf Hf Hf O O O Hf Hf O O O Hf Hf O O Hf O O O O Hf O O Hf Hf Hf O O O O O O Hf O Hf O O O O O Hf O Hf Hf O Hf O Hf O O O O O O Hf O Hf O O O O O Hf Hf O O O O Eu O Eu O O Eu Eu O O O Eu O O Eu Eu O Eu O O O", "tags": "10101111011001011011101010001011110111000010000100101010010000010110110022222221112212211212111112211222112221112121212121212121221122121211121111111111111111111111", "positions_angstrom": [[2.954, 1.397, 15.504], [9.276, 6.598, 9.163], [1.329, 10.171, 10.658], [2.996, 5.014, 5.446], [5.971, 0.758, 11.283], [8.397, 8.481, 12.429], [8.317, 3.846, 12.147], [10.399, 10.122, 12.966], [1.563, 6.036, 7.177], [8.838, 6.515, 10.718], [1.048, 9.362, 12.042], [9.256, 2.443, 7.73], [2.486, 1.594, 9.17], [7.862, 0.086, 13.898], [8.118, 1.306, 7.619], [7.48, 2.794, 11.24], [4.555, 3.701, 12.023], [5.619, 5.34, 8.717], [3.508, 0.749, 11.643], [2.735, 0.346, 10.19], [9.443, 6.281, 13.356], [3.418, 9.474, 7.7], [4.728, 1.628, 13.744], [8.483, 7.932, 8.644], [5.443, 9.701, 13.28], [4.455, 5.193, 6.149], [5.246, 6.572, 5.786], [1.819, 4.564, 6.513], [6.511, 9.88, 14.546], [4.248, 5.209, 7.806], [4.929, 0.546, 12.478], [0.678, 3.786, 10.73], [2.193, 6.692, 14.549], [8.771, 3.485, 13.629], [0.328, 7.123, 9.109], [4.738, 6.297, 12.541], [8.781, 10.062, 12.653], [1.665, 4.965, 11.382], [0.644, 3.569, 9.017], [4.739, 2.2, 7.863], [10.146, 8.079, 6.735], [4.772, 8.794, 7.124], [9.391, 7.215, 12.07], [6.522, 4.073, 8.198], [7.016, 1.912, 6.585], [3.622, 9.763, 9.302], [6.17, 6.789, 8.244], [8.531, 0.375, 11.281], [5.922, 2.996, 7.107], [5.887, 7.631, 6.871], [7.352, 1.313, 10.655], [8.675, 8.676, 7.219], [2.427, 8.917, 12.679], [8.685, 10.321, 7.268], [1.217, 2.478, 11.508], [0.257, 4.085, 6.41], [2.465, 3.141, 7.034], [7.006, 4.984, 12.379], [2.119, 8.528, 7.553], [7.323, 1.287, 9.034], [10.026, 3.853, 7.864], [3.101, 0.407, 6.967], [5.366, 3.873, 5.847], [5.417, 5.003, 11.808], [0.922, 7.451, 7.616], [4.584, 1.435, 15.476], [4.873, 2.462, 16.709], [9.201, 5.213, 8.264], [3.25, 5.658, 15.264], [5.448, 5.391, 10.261], [3.167, 1.871, 7.715], [7.318, 8.254, 6.381], [9.687, 2.321, 23.025], [8.332, 9.325, 24.485], [3.081, 5.821, 24.495], [8.331, 5.82, 24.486], [9.699, 5.82, 23.018], [7.03, 4.068, 24.124], [9.699, 9.322, 23.016], [9.344, 5.798, 20.868], [6.979, 8.495, 15.211], [4.148, 0.523, 18.891], [1.785, 7.571, 24.125], [7.036, 7.572, 24.116], [1.489, 3.967, 18.797], [8.273, 0.585, 22.535], [5.882, 2.323, 24.553], [0.166, 2.301, 19.021], [8.012, 7.553, 20.454], [3.023, 4.063, 22.544], [6.867, 2.303, 20.57], [1.777, 0.573, 24.132], [6.726, 7.571, 18.591], [4.236, 7.584, 18.967], [7.801, 5.906, 15.696], [6.629, 0.526, 18.8], [5.424, 9.348, 19.242], [0.629, 2.321, 24.554], [5.552, 4.069, 22.74], [5.457, 2.293, 19.062], [2.773, 4.038, 20.42], [4.447, 5.821, 23.022], [0.303, 4.069, 22.742], [5.891, 5.826, 24.545], [0.378, 7.855, 11.755], [9.39, 2.303, 20.854], [3.036, 7.573, 22.54], [5.551, 0.575, 22.74], [4.435, 2.322, 23.031], [4.196, 2.326, 20.789], [2.775, 0.542, 20.376], [1.727, 5.827, 20.606], [5.892, 9.32, 24.546], [1.482, 7.639, 18.683], [5.562, 7.573, 22.728], [9.328, 7.651, 18.94], [7.03, 0.574, 24.124], [6.848, 5.867, 20.612], [4.446, 9.323, 23.024], [0.138, 9.328, 19.186], [3.073, 2.324, 24.513], [2.786, 7.547, 20.402], [8.274, 4.062, 22.536], [8.03, 4.031, 20.377], [0.64, 5.825, 24.549], [4.19, 9.345, 20.878], [3.081, 9.324, 24.496], [1.628, 2.235, 20.534], [0.303, 0.576, 22.741], [3.022, 0.585, 22.546], [5.435, 5.807, 19.205], [4.223, 5.763, 20.844], [1.778, 4.068, 24.131], [8.324, 2.323, 24.504], [2.535, 9.101, 16.252], [0.314, 7.572, 22.732], [9.43, 0.544, 18.912], [8.287, 7.573, 22.531], [8.034, 0.595, 20.388], [1.536, 7.533, 16.643], [9.41, 9.328, 20.875], [0.639, 9.318, 24.548], [1.642, 9.29, 20.615], [6.869, 9.282, 20.637], [2.515, 6.772, 12.378], [5.705, 0.246, 15.66], [2.824, 2.909, 12.836], [4.802, 5.977, 15.263], [9.62, 4.116, 11.192], [9.533, 4.935, 15.046], [2.706, 3.394, 16.978], [2.832, 4.149, 14.749], [4.072, 4.054, 18.815], [0.672, 2.36, 16.966], [8.432, 7.641, 16.892], [1.44, 0.42, 18.648], [10.312, 6.282, 16.689], [6.469, 6.586, 14.159], [0.146, 5.729, 19.054], [10.403, 9.02, 16.941], [1.241, 0.271, 16.382], [2.686, 5.717, 16.814], [6.566, 4.099, 18.838], [9.342, 3.906, 18.844]]}, "structure_after_r2SCAN": {"cell_angstrom": [10.5, 10.5, 30.0], "elements": "O Si O O O O Si O O O Si O O O Si O O Si O Si O Si O O O Si O Si Si O Si Si O O O O Si O O O O O Si O O O O O Si Si Si Si O O O O O O O O Si O O Si Si Si O O Si O Si O Hf O O O Hf Hf Hf O O O Hf Hf O O O Hf Hf O O Hf O O O O Hf O O Hf Hf Hf O O O O O O Hf O Hf O O O O O Hf O Hf Hf O Hf O Hf O O O O O O Hf O Hf O O O O O Hf Hf O O O O Eu O Eu O O Eu Eu O O O Eu O O Eu Eu O Eu O O O", "tags": "10101111011001011011101010001011110111000010000100101010010000010110110022222221112212211212111112211222112221112121212121212121221122121211121111111111111111111111", "positions_angstrom": [[2.94, 1.274, 14.863], [9.276, 6.598, 9.163], [1.209, 9.983, 10.528], [2.996, 5.014, 5.446], [5.89, 0.434, 10.968], [8.347, 8.237, 12.386], [8.342, 3.548, 12.171], [10.343, 9.921, 12.906], [1.563, 6.036, 7.177], [8.833, 6.354, 10.68], [0.957, 9.125, 11.915], [9.256, 2.443, 7.73], [2.486, 1.594, 9.17], [7.684, -0.204, 13.717], [8.118, 1.306, 7.619], [7.56, 2.366, 11.414], [4.64, 3.275, 11.492], [5.619, 5.34, 8.717], [3.409, 0.598, 11.55], [2.602, 0.275, 10.136], [9.044, 5.975, 13.425], [3.418, 9.474, 7.7], [4.967, 1.396, 13.426], [8.483, 7.932, 8.644], [5.291, 9.377, 12.913], [4.455, 5.193, 6.149], [5.246, 6.572, 5.786], [1.819, 4.564, 6.513], [6.315, 9.467, 14.202], [4.248, 5.209, 7.806], [4.894, 0.29, 12.193], [0.638, 3.587, 10.714], [2.65, 6.715, 14.292], [8.703, 3.201, 13.677], [0.328, 7.123, 9.109], [4.736, 5.691, 12.664], [8.712, 9.797, 12.546], [1.694, 4.69, 11.375], [0.644, 3.569, 9.017], [4.739, 2.2, 7.863], [10.146, 8.079, 6.735], [4.772, 8.794, 7.124], [9.277, 6.912, 12.155], [6.522, 4.073, 8.198], [7.016, 1.912, 6.585], [3.622, 9.763, 9.302], [6.17, 6.789, 8.244], [8.495, -0.006, 11.11], [5.922, 2.996, 7.107], [5.887, 7.631, 6.871], [7.34, 1.027, 10.612], [8.675, 8.676, 7.219], [2.411, 8.757, 12.425], [8.685, 10.321, 7.268], [1.133, 2.215, 11.404], [0.257, 4.085, 6.41], [2.465, 3.141, 7.034], [7.002, 4.606, 12.181], [2.119, 8.528, 7.553], [7.323, 1.287, 9.034], [10.026, 3.853, 7.864], [3.101, 0.407, 6.967], [5.366, 3.873, 5.847], [5.428, 4.627, 11.647], [0.922, 7.451, 7.616], [4.566, 1.118, 15.041], [4.912, 2.198, 16.18], [9.201, 5.213, 8.264], [3.444, 5.549, 15.133], [5.397, 5.441, 10.26], [3.167, 1.871, 7.715], [7.318, 8.254, 6.381], [9.676, 2.143, 22.235], [8.322, 9.147, 23.695], [3.071, 5.643, 23.705], [8.321, 5.642, 23.697], [9.689, 5.642, 22.228], [7.02, 3.89, 23.334], [9.689, 9.144, 22.226], [9.284, 5.582, 20.108], [6.8, 8.063, 14.772], [4.116, 0.344, 18.16], [1.774, 7.392, 23.335], [7.026, 7.393, 23.326], [1.416, 3.716, 18.184], [8.263, 0.407, 21.745], [5.872, 2.145, 23.763], [0.114, 2.103, 18.375], [7.941, 7.39, 19.704], [3.013, 3.885, 21.754], [6.88, 2.133, 19.837], [1.767, 0.395, 23.342], [6.711, 7.514, 17.884], [4.214, 7.438, 18.155], [7.738, 5.431, 15.912], [6.611, 0.355, 18.076], [5.416, 9.177, 18.476], [0.619, 2.143, 23.764], [5.542, 3.89, 21.95], [5.441, 2.1, 18.358], [2.775, 3.872, 19.711], [4.437, 5.643, 22.232], [0.293, 3.89, 21.952], [5.881, 5.648, 23.755], [0.287, 7.576, 11.867], [9.385, 2.182, 20.057], [3.026, 7.395, 21.751], [5.541, 0.397, 21.95], [4.425, 2.144, 22.242], [4.179, 2.142, 20.057], [2.753, 0.39, 19.635], [1.777, 5.679, 19.912], [5.882, 9.142, 23.756], [1.481, 7.576, 18.028], [5.552, 7.395, 21.938], [9.353, 7.534, 18.307], [7.02, 0.396, 23.334], [6.828, 5.687, 19.689], [4.436, 9.145, 22.234], [0.141, 9.219, 18.489], [3.063, 2.146, 23.723], [2.832, 7.411, 19.643], [8.264, 3.884, 21.746], [7.971, 3.885, 19.561], [0.63, 5.646, 23.759], [4.178, 9.139, 20.106], [3.07, 9.146, 23.706], [1.61, 2.034, 19.864], [0.293, 0.397, 21.951], [3.012, 0.407, 21.756], [5.391, 5.63, 18.268], [4.248, 5.608, 20.011], [1.768, 3.89, 23.341], [8.313, 2.145, 23.714], [2.429, 9.129, 15.639], [0.304, 7.394, 21.942], [9.376, 0.378, 18.155], [8.276, 7.395, 21.741], [7.994, 0.402, 19.634], [1.554, 7.467, 16.021], [9.392, 9.218, 20.129], [0.629, 9.14, 23.758], [1.639, 9.183, 19.876], [6.843, 9.132, 19.906], [2.683, 6.587, 12.118], [5.479, -0.212, 15.334], [2.881, 2.744, 12.622], [4.973, 5.678, 15.617], [9.599, 3.916, 11.201], [9.442, 4.084, 15.584], [2.665, 3.114, 16.407], [3.059, 4.125, 14.401], [4.038, 3.837, 18.112], [0.433, 2.363, 16.153], [8.506, 7.484, 16.27], [1.372, 0.389, 17.87], [10.41, 6.151, 16.057], [6.645, 5.913, 14.135], [0.211, 5.602, 18.375], [10.386, 8.856, 16.267], [0.956, 0.179, 15.472], [2.515, 5.558, 16.489], [6.512, 3.86, 18.066], [9.267, 3.744, 17.944]]}, "run_times": ["melt and quench of 2 cells with the learned potential PET-MAD, 64 runs (164 atoms): 2,331 to 5,099 s each on 4 vCPUs (AMD EPYC, Intel Xeon).", "r²SCAN relaxation in VASP, 128 runs (164 atoms): 930 to 4,250 s each on 16 vCPUs (AMD EPYC, Intel Xeon).", "HSE06 single point in VASP, 4 runs (164 atoms): 1,273 to 1,551 s each on 16 vCPUs (AMD EPYC)."]}